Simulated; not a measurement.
{"formula": "Fe2(SeO3)3", "space_group": "P6_3/m", "property": "effective masses", "method": {"name": "r²SCAN+U without spin–orbit coupling or phonons, as the bare bands' conductivity masses, averaged over each edge's carriers at 300 K", "program": "The DFT code and BoltzTraP2 26.3.1"}, "notes": ["A carrier's mass is the harmonic mean over directions.", "The distance to the next band is the least at one k-point, among the states within 0.1 eV of the edge.", "The moments are held in their order, which a real crystal may have lost at 300 K. Another order, even of nearly the same energy, can halve or double a heavy mass.", "These masses can depend strongly on the U, and with the same U two codes differed by a quarter in one of our tests. Real carriers in such a crystal may hop as small polarons, which are left out.", "The remaining notes are on the crystal's structure and ground state.", "In our tests on oxides, the gap in r²SCAN with a U missed measured ones by 0.5 eV on average, and was about as often too wide as too narrow.", "r²SCAN+U can choose the wrong magnetic order, or give one to a crystal that really has none."], "caution": "Some of these results are doubtful; see the notes after them.", "values": {"electron_mass_mₑ": 33, "electron_masses_by_direction_mₑ": {"in the ab plane": 29, "along c": 45}, "electron_density_of_states_mass_mₑ": 21, "effective_density_of_conduction_states_at_300_K_per_cm3": 2.4e+21, "conduction_bottom_at": "Γ", "distance_to_the_next_conduction_band_of_its_spin_eV": 0.0, "hole_mass_mₑ": 5.5, "hole_masses_by_direction_mₑ": {"in the ab plane": 8.4, "along c": 3.2}, "hole_density_of_states_mass_mₑ": 12, "effective_density_of_valence_states_at_300_K_per_cm3": 1.1e+21, "valence_top_at": "M", "distance_to_the_next_valence_band_of_its_spin_eV": 0.0}, "structure": {"cell": {"a": 7.942, "c": 7.371}, "sites": [["Fe", "4f", "1/3", "2/3", 0.0467], ["Se", "6h", 0.3056, 0.0331, 0.25], ["O", "6h", 0.1203, 0.5221, 0.25], ["O", "12i", 0.1781, 0.7599, 0.5706]], "relaxed_in": "r²SCAN+U (U = 2.5 eV on Fe)", "starting_structure": "a measured one from the Crystallography Open Database"}, "ground_state": {"method": "r²SCAN+U", "program": "dft", "energy_above_hull_meV_per_atom": 0, "magnetic_order": "antiferromagnetic"}, "notes_on_the_results": {"on_the_method": {"known_error": "We have no test on magnets or on bands as narrow as its electrons' and holes', whose masses depend strongly on the functional and the U, and whose real carriers often hop as small polarons."}}, "run_times": {"this_property": ["r²SCAN+U single point with band energies, 5 runs (28 atoms, 5×5×5 k-mesh, spin-polarised): from 20 s (bands at 34 k-points) to 86 s (bands at 320 k-points) on 16 vCPUs (AMD EPYC), summing to 4.7 min.", "BoltzTraP2, band interpolation and Boltzmann transport (28 atoms, 22 bands, 302 irreducible k-points): 8 s on 4 vCPUs (AMD EPYC).", "Together these used 76 vCPU-minutes."]}}